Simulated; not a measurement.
{"formula": "Ba3Si2As4", "space_group": "C2/c", "property": "point defect", "of": {"defect": "Se on As's site", "site": ["As", "8f", 0.2394, 0.4276, 0.2545]}, "method": {"name": "DD-RSH-CAM supercell at one k-point, with the atoms held where r²SCAN+rVV10 left them after a search in PBEsol, and corrected for its size", "program": "VASP 6.6.1, with our DFT code for the band gap and the permittivities, and pydefect 0.10.1 for the correction", "known_error": "Seventeen donors' levels were 0.19 eV from measured ones on average, but the six deeper than 0.1 eV were 0.4 off and the worst 1.7."}, "notes": ["Only the nearest neighbours are listed, so longer bonds may be left out.", "A shallow level's depth isn't the hybrid's own, since the model takes its mass and permittivity from the study in r²SCAN."], "caution": "Some of these results are doubtful; see the notes after them.", "values": {"host_band_gap_eV": 1.42, "stable_charges": [1, 0], "transition_levels": [{"charges": "+1/0", "above_valence_band_eV": 1.41, "below_conduction_band_eV": 0.02, "kind": "shallow donor"}]}, "structure": {"cell": {"a": 9.566, "b": 17.481, "c": 7.718, "beta": 122.58}, "sites": [["Ba", "4e", 0, 0.0565, 0.25], ["Ba", "4e", 0, 0.5659, 0.25], ["Ba", "4e", 0, 0.8097, 0.25], ["Si", "8f", 0.148, 0.3186, 0.3435], ["As", "8f", 0.2394, 0.4276, 0.2545], ["As", "8f", 0.2455, 0.198, 0.2945]], "relaxed_in": "r²SCAN+rVV10", "starting_structure": "a measured one from the Crystallography Open Database"}, "ground_state": {"method": "r²SCAN+rVV10", "program": "our DFT code", "energy_above_hull_meV_per_atom": 0, "magnetic_order": "none"}, "notes_on_the_results": {"notes": ["Charges from +1 to −1 were calculated, in a supercell of 54 atoms whose images lie 10.9 Å apart. There, at one mean-value k-point, away from Γ, VASP relaxed ten defect structures with PBEsol, and then, with r²SCAN+rVV10, the best at each charge that the defect held. A relaxation stops, often at its first step in the second functional, once it is predicted to gain under 4 meV more in the first or 8 meV in the second, and that gain is counted. One that runs out of steps may have up to 50 meV left. The size correction (after Kumagai and Oba) uses a static permittivity of 16 to 21 by axis. Of two sites it is on the one that is lowest at a charge of +1, by 0.41 eV in PBEsol. Its other charges were started only there, and on another site its levels may differ.", "VASP then ran DD-RSH-CAM on two of the defect's structures and on the perfect cell, with the atoms held. Those are the states that were stable in r²SCAN or might become so, and the hybrid hasn't tested any other charge. The valence-band top is the perfect cell's highest level, moved by r²SCAN's step from its k-point to the true top, and the gap of 1.4 eV is DD-RSH-CAM's by our DFT code. DD-RSH-CAM's share of exact exchange falls from 100% at short range to 12% at long range, which is the inverse of the crystal's electronic permittivity, and is half way between at 0.4 Å.", "As the Fermi level rises through the gap, the defect's charge goes from +1 to 0. (+1/0) is shallow: no deeper state of its electron was found, and a hydrogen-like model with a calculated band mass of 0.4 free-electron masses binds it by roughly 0.017 eV. No negative state was found to be stable in the gap.", "Counting from the valence-band top, the study from r²SCAN+rVV10's energies, in HSE06's gap of 1.3 eV, has (+1/0) shallow, about 0.017 eV from the conduction-band bottom by a hydrogen-like model.", "At a charge of +1, it has 1 Si at 2.40 Å, where As had 1 Si at 2.35 Å.", "In DD-RSH-CAM some of the charge is in a band at a charge of 0, so that state is left out.", "At a charge of −1 the extra electrons spread widely from each of the search's usual starting structures that settled in PBEsol, whose conduction band lies too low. So three distorted starting structures were relaxed again at a k-point where that band lies 0.11 eV higher. The lowest structure that kept those electrons localised gave no such state back at the usual k-point, with its atoms held. A DX centre isn't ruled out.", "These further numbers aren't settled. A state at a charge of 0 isn't counted, since some of the charge is in a band. If it is counted, then by DD-RSH-CAM's own states, at +1 and 0, (+1/0) lies 0.16 eV inside the conduction band. The energy of so spread an electron depends on the cell. At its one k-point, the perfect crystal's lowest empty level lies 0.47 eV above the conduction-band bottom, and the electron gains up to 0.18 eV by exchange with itself.", "The remaining notes are on the crystal's structure and ground state.", "At its size, the gap in r²SCAN+rVV10 is typically 20 to 40% too narrow, by our tests, and can be under half the real one."]}, "run_times": {"this_property": ["Our DFT code, r²SCAN DFPT permittivity and Born charges with their ground state (18 atoms, 48 k-points, further k-points of its own for the field's response): 7 s on one H100 GPU.", "Our DFT code, RPA@r²SCAN dielectric matrix at one q-point with its ground state (18 atoms, 1 k-point, 2,269 empty bands, 100 eV screening cutoff): 38 s on 16 vCPUs (AMD EPYC).", "Our DFT code, DD-RSH-CAM single point (18 atoms, 36 k-points): 5.0 min on 32 vCPUs (AMD EPYC).", "Our DFT code, DD-RSH-CAM's screened stand-in single point with band energies (18 atoms, 36 k-points, bands at 4 k-points): 3.6 min on 32 vCPUs (AMD EPYC).", "Our DFT code, r²SCAN single point (18 atoms, 3×3×3 k-mesh): 14 s on 4 vCPUs (AMD EPYC).", "Our DFT code, r²SCAN single point (18 atoms, 80 k-points): 10 s on 16 vCPUs (AMD EPYC).", "Our DFT code, r²SCAN single point with band energies, 4 runs (18 atoms, 3×3×3 k-mesh): from 8 s (bands at 15 k-points) to 19 s (bands at 71 k-points) on 16 vCPUs (AMD EPYC), summing to 46 s.", "Our DFT code, r²SCAN single point with band energies (18 atoms, 36 k-points, bands at 4 k-points): 11 s on 4 vCPUs (AMD EPYC 9R45).", "Our DFT code, HSE06 single point with band energies (18 atoms, 36 k-points, bands at 4 k-points): 2.5 min on 32 vCPUs (AMD EPYC).", "Our DFT code, r²SCAN DFPT Γ-point phonons, permittivity and Born charges with their ground state (18 atoms, 48 k-points, further k-points of its own for the field's response): 9 s on one H100 GPU.", "pydefect, finite-size charge corrections, 11 runs: 2 s each on 4 vCPUs (AMD EPYC), summing to 22 s.", "Its runs, timed or not, include those on the perfect crystal, and the semilocal search for the defect's structures."]}}